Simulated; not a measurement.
{"material": "Al₀.₃₁₂₅Ga₀.₆₈₇₅N/GaN on In₀.₃₁₂₅Al₀.₆₈₇₅N(0001)", "family": "junctions of wurtzite nitrides and oxides", "design": {"substrate": "In0.3125Al0.6875N", "face": "0001", "first": "Al0.3125Ga0.6875N", "second": "GaN"}, "junction": "Al₀.₃₁₂₅Ga₀.₆₈₇₅N/GaN on In₀.₃₁₂₅Al₀.₆₈₇₅N(0001)", "substrate": "In0.3125Al0.6875N", "face": "0001", "method": "VASP. Each layer is strained to the substrate's lattice and relaxed in r²SCAN+rVV10. Its band edges are HSE06's, plus the shift that spin–orbit coupling gives the valence edge in r²SCAN. A superlattice of the two, relaxed in r²SCAN, lines them up. An alloy's conduction edge is the centre of its lowest unfolded valley.", "check_against_measurements": {"summary": "Against ten measured wurtzite junctions, all with GaN or ZnO as one side, changes in the barrier for holes were worse than predicting none. That comes from ScAlN on GaN, which missed a second-hand value (Jin et al., 2020, as quoted by Lonergan et al., 2026) by 0.79 eV. Our DFT code gives the same barrier within 0.01, and the cause is unchecked. Scandium was left out of these rules after that was seen. The other nine missed by 0.07 on average, where their measured barriers average only 0.11 and none is over 0.25, so they miss the bar too. Of four barriers for electrons, two came out at about half the measured value, and one at over twice it. Larger barriers are unchecked, and the gaps weren't scored.", "properties": {"barrier for electrons": {"bar": "missed, with only four measured junctions against the six needed, which were 0.18 eV off on barriers that average 0.33", "least_change_taken_as_resolved": "0.35 eV"}, "barrier for holes": {"bar": "missed, with an error in a change of 0.25 eV, or 0.09 without one junction with scandium, where predicting no change has 0.17 and the bar is half of that", "least_change_taken_as_resolved": "0.35 eV"}}, "failed": {"barrier for holes, counting one junction with scandium, which was then left out of the family": "an error in a change of 0.25 eV, against a bar of 0.09 and 0.17 for predicting no change"}}, "limits": "The atoms are at rest and the interfaces abrupt. Each layer is taken as coherent and uniform, whether or not it could be grown so. This method's gaps are mostly too small, by up to about 0.3 eV in cubic III–V compounds, 0.5 in cubic II–VI ones and 0.9 in ZnO, so it can close a narrow gap that is really open. On this polar face the layers' polarisation gives them fields. The barriers are the steps at the interfaces, without those. An alloy's small cell can split its top valence bands without any strain, which lifts its valence edge. The small cell also mixes the valleys, so the conduction edge can lie 0.3 eV above the cell's lowest level, and is then uncertain by about 0.1. The line-up is the mean over two cuts of the alloy's cell, of which the first is shown.", "definition": "A barrier is the step in energy that a carrier meets in passing from the first layer into the second, as the mean of the superlattice's two interfaces. For electrons it is the second layer's conduction edge less the first's, and for holes the first layer's valence edge less the second's.", "barriers_eV": {"HSE06": {"electrons": -0.336, "holes": -0.175}, "HSE06 with spin–orbit coupling": {"electrons": -0.336, "holes": -0.175}}, "alignment_as_calculated": "of type I, with both carriers in the second layer, though its smaller barrier is near enough to zero for the method's error to change the type", "fields_along_0001_in_the_superlattices_layers_MV_per_cm": [1.2, -1.3], "first_layer": {"material": "Al0.3125Ga0.6875N", "cell": "one special quasirandom structure of 32 atoms", "unstrained_a_by_Vegards_law_A": 3.157, "mean_strain_in_plane_percent": 2.63, "strain_along_growth_axis_percent": -1.17, "mean_tensile_stress_in_plane_GPa": 11.3, "mean_bond_lengths_A": {"Al–N": 1.922, "Ga–N": 1.971}, "band_gap_eV": {"HSE06": 3.488, "HSE06 with spin–orbit coupling": 3.489}, "HSE06_valleys_above_conduction_edge_eV": {"Γ": [0.0], "U": [2.01, 2.0, 2.01], "M": [2.51, 2.51, 2.52], "K": [2.95]}, "r2SCAN_splitting_of_top_two_valence_bands_by_strain_and_the_cells_low_symmetry_eV": 0.185, "structure_before_relaxing": {"cell_A": [[6.48, 0.0, 0.0], [-3.24, 5.612, 0.0], [0.0, 0.0, 10.072]], "symbols": ["Al", "N", "Ga", "N", "Al", "N", "Ga", "N", "Al", "N", "Ga", "N", "Ga", "N", "Ga", "N", "Ga", "N", "Al", "N", "Ga", "N", "Ga", "N", "Al", "N", "Ga", "N", "Ga", "N", "Ga", "N"], "positions_A": [[0.0, 1.871, 1.259], [0.0, 1.871, 3.147], [1.62, 0.935, 3.777], [1.62, 0.935, 0.63], [0.0, 1.871, 6.295], [0.0, 1.871, 8.183], [1.62, 0.935, 8.813], [1.62, 0.935, 5.665], [-1.62, 4.677, 1.259], [-1.62, 4.677, 3.147], [0.0, 3.741, 3.777], [0.0, 3.741, 0.63], [-1.62, 4.677, 6.295], [-1.62, 4.677, 8.183], [0.0, 3.741, 8.813], [0.0, 3.741, 5.665], [3.24, 1.871, 1.259], [3.24, 1.871, 3.147], [4.86, 0.935, 3.777], [4.86, 0.935, 0.63], [3.24, 1.871, 6.295], [3.24, 1.871, 8.183], [4.86, 0.935, 8.813], [4.86, 0.935, 5.665], [1.62, 4.677, 1.259], [1.62, 4.677, 3.147], [3.24, 3.741, 3.777], [3.24, 3.741, 0.63], [1.62, 4.677, 6.295], [1.62, 4.677, 8.183], [3.24, 3.741, 8.813], [3.24, 3.741, 5.665]]}, "structure_after_relaxing": {"cell_A": [[6.48, 0.0, 0.0], [-3.24, 5.612, 0.0], [0.0, 0.0, 10.11]], "symbols": ["Al", "N", "Ga", "N", "Al", "N", "Ga", "N", "Al", "N", "Ga", "N", "Ga", "N", "Ga", "N", "Ga", "N", "Al", "N", "Ga", "N", "Ga", "N", "Al", "N", "Ga", "N", "Ga", "N", "Ga", "N"], "positions_A": [[-0.003, 1.869, 1.252], [-0.038, 1.85, 3.147], [1.611, 0.934, 3.758], [1.58, 0.919, 0.69], [-0.005, 1.869, 6.283], [-0.002, 1.873, 8.187], [1.612, 0.939, 8.834], [1.583, 0.955, 5.72], [-1.618, 4.677, 1.238], [-1.617, 4.679, 3.132], [-0.0, 3.739, 3.748], [0.003, 3.737, 0.711], [-1.617, 4.676, 6.294], [-1.617, 4.675, 8.251], [0.002, 3.733, 8.845], [0.001, 3.7, 5.711], [3.242, 1.867, 1.249], [3.274, 1.847, 3.205], [4.867, 0.934, 3.758], [4.9, 0.915, 0.685], [3.246, 1.867, 6.282], [3.242, 1.869, 8.247], [4.869, 0.937, 8.836], [4.9, 0.955, 5.665], [1.618, 4.68, 1.25], [1.616, 4.721, 3.151], [3.239, 3.748, 3.747], [3.237, 3.782, 0.7], [1.618, 4.682, 6.284], [1.617, 4.677, 8.242], [3.238, 3.743, 8.845], [3.241, 3.744, 5.699]]}}, "second_layer": {"material": "GaN", "cell": "four atoms", "unstrained_a_by_Vegards_law_A": 3.182, "mean_strain_in_plane_percent": 1.82, "strain_along_growth_axis_percent": -0.85, "mean_tensile_stress_in_plane_GPa": 7.7, "mean_bond_lengths_A": {"Ga–N": 1.965}, "band_gap_eV": {"HSE06": 2.977, "HSE06 with spin–orbit coupling": 2.978}, "HSE06_valleys_above_conduction_edge_eV": {"Γ": [-0.0], "U": [2.35, 2.35, 2.35], "M": [3.04, 3.04, 3.04], "K": [3.48]}, "r2SCAN_splitting_of_top_two_valence_bands_eV": 0.107, "structure_before_relaxing": {"cell_A": [[3.24, 0.0, 0.0], [-1.62, 2.806, 0.0], [0.0, 0.0, 5.125]], "symbols": ["Ga", "N", "Ga", "N"], "positions_A": [[0.0, 1.871, 1.281], [0.0, 1.871, 3.203], [1.62, 0.935, 3.844], [1.62, 0.935, 0.641]]}, "structure_after_relaxing": {"cell_A": [[3.24, 0.0, 0.0], [-1.62, 2.806, 0.0], [0.0, 0.0, 5.137]], "symbols": ["Ga", "N", "Ga", "N"], "positions_A": [[0.0, 1.871, 1.269], [0.0, 1.871, 3.226], [1.62, 0.935, 3.837], [1.62, 0.935, 0.658]]}}, "superlattice_before_relaxing": {"cell_A": [[6.48, 0.0, 0.0], [-3.24, 5.612, 0.0], [0.0, 0.0, 30.576]], "symbols": ["Al", "N", "Ga", "N", "Al", "N", "Ga", "N", "Al", "N", "Ga", "N", "Ga", "N", "Ga", "N", "Ga", "N", "Al", "N", "Ga", "N", "Ga", "N", "Al", "N", "Ga", "N", "Ga", "N", "Ga", "N", "Al", "N", "Ga", "N", "Al", "N", "Ga", "N", "Ga", "N", "Al", "N", "Al", "N", "Ga", "N", "Ga", "N", "Ga", "N", "Ga", "N", "Ga", "N", "Ga", "N", "Ga", "N", "Ga", "N", "Ga", "N", "Ga", "N", "Ga", "N", "Ga", "N", "Ga", "N", "Ga", "N", "Ga", "N", "Ga", "N", "Ga", "N", "Ga", "N", "Ga", "N", "Ga", "N", "Ga", "N", "Ga", "N", "Ga", "N", "Ga", "N", "Ga", "N"], "positions_A": [[-0.003, 1.869, 1.252], [-0.038, 1.85, 3.147], [1.611, 0.934, 3.758], [1.58, 0.919, 0.69], [-0.005, 1.869, 6.283], [-0.002, 1.873, 8.187], [1.612, 0.939, 8.834], [1.583, 0.955, 5.72], [-1.618, 4.677, 1.238], [-1.617, 4.679, 3.132], [-0.0, 3.739, 3.748], [0.003, 3.737, 0.711], [-1.617, 4.676, 6.294], [-1.617, 4.675, 8.251], [0.002, 3.733, 8.845], [0.001, 3.7, 5.711], [3.242, 1.867, 1.249], [3.274, 1.847, 3.205], [4.867, 0.934, 3.758], [4.9, 0.915, 0.685], [3.246, 1.867, 6.282], [3.242, 1.869, 8.247], [4.869, 0.937, 8.836], [4.9, 0.955, 5.665], [1.618, 4.68, 1.25], [1.616, 4.721, 3.151], [3.239, 3.748, 3.747], [3.237, 3.782, 0.7], [1.618, 4.682, 6.284], [1.617, 4.677, 8.242], [3.238, 3.743, 8.845], [3.241, 3.744, 5.699], [-0.003, 1.869, 11.362], [-0.038, 1.85, 13.257], [1.611, 0.934, 13.868], [1.58, 0.919, 10.8], [-1.618, 4.677, 11.348], [-1.617, 4.679, 13.242], [-0.0, 3.739, 13.858], [0.003, 3.737, 10.821], [3.242, 1.867, 11.359], [3.274, 1.847, 13.315], [4.867, 0.934, 13.868], [4.9, 0.915, 10.795], [1.618, 4.68, 11.36], [1.616, 4.721, 13.261], [3.239, 3.748, 13.857], [3.237, 3.782, 10.809], [0.0, 1.871, 16.434], [0.0, 1.871, 18.391], [1.62, 0.935, 19.002], [1.62, 0.935, 15.823], [0.0, 1.871, 21.571], [0.0, 1.871, 23.528], [1.62, 0.935, 24.139], [1.62, 0.935, 20.959], [0.0, 1.871, 26.707], [0.0, 1.871, 28.665], [1.62, 0.935, 29.276], [1.62, 0.935, 26.096], [-1.62, 4.677, 16.434], [-1.62, 4.677, 18.391], [-0.0, 3.741, 19.002], [0.0, 3.741, 15.823], [-1.62, 4.677, 21.571], [-1.62, 4.677, 23.528], [-0.0, 3.741, 24.139], [0.0, 3.741, 20.959], [-1.62, 4.677, 26.707], [-1.62, 4.677, 28.665], [-0.0, 3.741, 29.276], [0.0, 3.741, 26.096], [3.24, 1.871, 16.434], [3.24, 1.871, 18.391], [4.86, 0.935, 19.002], [4.86, 0.935, 15.823], [3.24, 1.871, 21.571], [3.24, 1.871, 23.528], [4.86, 0.935, 24.139], [4.86, 0.935, 20.959], [3.24, 1.871, 26.707], [3.24, 1.871, 28.665], [4.86, 0.935, 29.276], [4.86, 0.935, 26.096], [1.62, 4.677, 16.434], [1.62, 4.677, 18.391], [3.24, 3.741, 19.002], [3.24, 3.741, 15.823], [1.62, 4.677, 21.571], [1.62, 4.677, 23.528], [3.24, 3.741, 24.139], [3.24, 3.741, 20.959], [1.62, 4.677, 26.707], [1.62, 4.677, 28.665], [3.24, 3.741, 29.276], [3.24, 3.741, 26.096]]}, "superlattice_after_relaxing": {"cell_A": [[6.48, 0.0, 0.0], [-3.24, 5.612, 0.0], [0.0, 0.0, 30.576]], "symbols": ["Al", "N", "Ga", "N", "Al", "N", "Ga", "N", "Al", "N", "Ga", "N", "Ga", "N", "Ga", "N", "Ga", "N", "Al", "N", "Ga", "N", "Ga", "N", "Al", "N", "Ga", "N", "Ga", "N", "Ga", "N", "Al", "N", "Ga", "N", "Al", "N", "Ga", "N", "Ga", "N", "Al", "N", "Al", "N", "Ga", "N", "Ga", "N", "Ga", "N", "Ga", "N", "Ga", "N", "Ga", "N", "Ga", "N", "Ga", "N", "Ga", "N", "Ga", "N", "Ga", "N", "Ga", "N", "Ga", "N", "Ga", "N", "Ga", "N", "Ga", "N", "Ga", "N", "Ga", "N", "Ga", "N", "Ga", "N", "Ga", "N", "Ga", "N", "Ga", "N", "Ga", "N", "Ga", "N"], "positions_A": [[-0.003, 1.869, 1.235], [-0.038, 1.849, 3.132], [1.611, 0.933, 3.752], [1.583, 0.915, 0.675], [-0.005, 1.869, 6.282], [-0.003, 1.873, 8.185], [1.611, 0.94, 8.838], [1.583, 0.955, 5.714], [-1.618, 4.676, 1.229], [-1.618, 4.677, 3.121], [0.0, 3.737, 3.742], [0.002, 3.739, 0.693], [-1.616, 4.676, 6.294], [-1.617, 4.675, 8.25], [0.002, 3.733, 8.848], [0.001, 3.699, 5.705], [3.243, 1.867, 1.24], [3.275, 1.847, 3.195], [4.868, 0.933, 3.751], [4.897, 0.913, 0.668], [3.247, 1.866, 6.282], [3.242, 1.869, 8.247], [4.869, 0.937, 8.842], [4.9, 0.955, 5.659], [1.618, 4.679, 1.238], [1.617, 4.72, 3.14], [3.239, 3.748, 3.744], [3.238, 3.782, 0.679], [1.617, 4.683, 6.284], [1.617, 4.678, 8.241], [3.238, 3.743, 8.847], [3.24, 3.744, 5.696], [-0.002, 1.871, 11.369], [-0.038, 1.851, 13.266], [1.614, 0.933, 13.876], [1.58, 0.919, 10.803], [-1.62, 4.677, 11.353], [-1.62, 4.678, 13.244], [-0.0, 3.743, 13.867], [0.002, 3.737, 10.822], [3.241, 1.869, 11.365], [3.276, 1.85, 13.319], [4.865, 0.933, 13.871], [4.9, 0.916, 10.8], [1.619, 4.679, 11.365], [1.618, 4.721, 13.264], [3.239, 3.749, 13.874], [3.237, 3.782, 10.808], [-0.007, 1.868, 16.425], [-0.003, 1.87, 18.388], [1.62, 0.937, 18.994], [1.617, 0.935, 15.83], [0.0, 1.871, 21.571], [0.0, 1.87, 23.535], [1.62, 0.935, 24.142], [1.62, 0.936, 20.959], [0.0, 1.872, 26.712], [0.0, 1.873, 28.674], [1.617, 0.934, 29.288], [1.621, 0.935, 26.106], [-1.62, 4.677, 16.435], [-1.62, 4.677, 18.394], [0.001, 3.741, 18.997], [0.0, 3.742, 15.825], [-1.62, 4.677, 21.567], [-1.62, 4.677, 23.532], [-0.001, 3.741, 24.14], [0.001, 3.741, 20.961], [-1.619, 4.676, 26.714], [-1.618, 4.674, 28.678], [0.001, 3.74, 29.294], [-0.001, 3.741, 26.103], [3.247, 1.867, 16.42], [3.243, 1.869, 18.385], [4.859, 0.936, 19.002], [4.863, 0.934, 15.776], [3.239, 1.871, 21.571], [3.24, 1.871, 23.534], [4.86, 0.935, 24.143], [4.86, 0.936, 20.965], [3.24, 1.871, 26.718], [3.24, 1.871, 28.684], [4.863, 0.932, 29.285], [4.859, 0.935, 26.107], [1.619, 4.685, 16.426], [1.619, 4.68, 18.389], [3.239, 3.741, 18.995], [3.24, 3.745, 15.83], [1.62, 4.676, 21.571], [1.62, 4.676, 23.535], [3.241, 3.741, 24.142], [3.239, 3.741, 20.959], [1.619, 4.675, 26.711], [1.618, 4.674, 28.674], [3.238, 3.744, 29.29], [3.24, 3.74, 26.106]]}, "run_times": ["r²SCAN+rVV10 relaxation of a strained layer in VASP, 2 runs (4 to 32 atoms): 122 to 1,228 s each on 16 vCPUs (Intel Xeon).", "r²SCAN and HSE06 levels of a strained layer in VASP, 2 runs (4 to 32 atoms): 486 to 2,825 s each on 16 vCPUs (Intel Xeon).", "r²SCAN levels of a strained layer, without and with spin–orbit coupling, in VASP, 2 runs (4 to 32 atoms): 55 to 686 s each on 16 vCPUs (AMD EPYC, Intel Xeon).", "r²SCAN relaxation of the superlattice in VASP, 2 runs (96 atoms): 1,180 to 1,212 s each on 60 vCPUs (AMD EPYC, Intel Xeon)."]}